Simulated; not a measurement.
{"formula": "Cs3AlTe3", "space_group": "P2_1/c", "property": "relaxed structure and formation energy", "method": {"name": "r²SCAN+rVV10", "program": "dft"}, "notes": ["A learned potential took the relaxation's first steps, and DFT finished it. No distortion of lower symmetry was looked for, except any that an order of spins or orbitals brings, so the crystal may be unstable against one.", "The values with spin–orbit coupling rest on a further run, with no atom moved. All the others leave it out.", "The hull is built from a list of measured and predicted phases of these elements, in the same method. Most of those were relaxed by a learned potential and then loosely by DFT, which in a few left the potential's cell as it was.", "A label such as Cs1 counts that element's sites, in the structure's order.", "The formation energy is relative to bcc Cs, fcc Al and trigonal Te.", "Our list of phases has no other structure of this formula, so none was compared.", "The gap in r²SCAN+rVV10 is typically 20 to 30% too narrow, by our tests.", "With spin–orbit coupling a gap in r²SCAN+rVV10 is usually too narrow, so it needn't be nearer the real one than the gap without."], "caution": "Some of these results are doubtful; see the notes after them.", "values": {"formation_energy_eV_per_atom": -1.178, "energy_above_hull_meV_per_atom": 0, "cohesive_energy_eV_per_atom": 3.12, "band_gap_eV": 2.63, "gap_is_direct": false, "least_direct_gap_eV": 2.7, "density_g_per_cm3": 4.33, "volume_Å3_per_atom": 44.32, "magnetic_order": "none", "formation_energy_with_spin_orbit_eV_per_atom": -1.172, "band_gap_with_spin_orbit_eV": 2.53, "least_direct_gap_with_spin_orbit_eV": 2.58, "dimensions_of_bonding": 3, "is_polar": false, "nearest_neighbours_Å": {"Al–Te": 2.6, "Cs–Te": 3.67}, "neighbours": {"Cs1": "5 Te at 3.67 to 4.00 Å [1 more Te at 4.48 Å]", "Cs2": "6 Te at 3.76 to 4.25 Å", "Cs3": "7 Te at 3.70 to 4.24 Å and 1 Al at 3.89 Å", "Al": "4 Te at 2.60 to 2.70 Å [AlTe₄ tetrahedron, angles 94 to 115°]", "Te1 and Te3": "1 Al at 2.60 to 2.61 Å and 7 Cs at 3.67 to 4.25 Å", "Te2": "2 Al at 2.66 and 2.70 Å (86° apart) and 4 Cs at 3.70 to 4.00 Å"}, "shortest_distances_of_other_pairs_Å": {"Al–Al": 3.66}, "lowest_mixture_of_other_formulas": [{"formula": "CsAlTe2", "space_group": "C2/c", "share_of_atoms": 0.571, "formation_energy_eV_per_atom": -1.0, "structure_is_from": "Alexandria"}, {"formula": "Cs2Te", "space_group": "Pnma", "share_of_atoms": 0.429, "formation_energy_eV_per_atom": -1.257, "structure_is_from": "the Materials Project"}], "energy_above_that_mixture_meV_per_atom": -68}, "measured": ["Measured at 293 K: a = 9.100 Å, b = 14.427 Å, c = 11.908 Å and β = 126.38° (Zeitschrift für Kristallographie, 1991; COD 8104499). The relaxed volume is 1.4% smaller. In the measured cell, the relaxed fractional coordinates put every atom within 0.09 Å of its measured place.", "Measured: volume 44.95 Å³/atom (293 K, diffraction)."], "structure": {"cell": {"a": 9.04, "b": 14.28, "c": 11.875, "beta": 125.96}, "sites": [["Cs", "4e", 0.1239, 0.1232, 0.4896], ["Cs", "4e", 0.1445, 0.0825, 0.8861], ["Cs", "4e", 0.3795, 0.6853, 0.5879], ["Al", "4e", 0.4304, 0.0602, 0.3401], ["Te", "4e", 0.1405, 0.1659, 0.1925], ["Te", "4e", 0.3595, 0.6099, 0.8887], ["Te", "4e", 0.3865, 0.5634, 0.2656]], "relaxed_in": "r²SCAN+rVV10", "before_relaxation": {"source": "a measured one from the Crystallography Open Database", "space_group": "P2_1/c", "cell": {"a": 9.1, "b": 14.427, "c": 11.908, "beta": 126.38}, "sites": [["Cs", "4e", 0.1221, 0.125, 0.4856], ["Cs", "4e", 0.1471, 0.0818, 0.8872], ["Cs", "4e", 0.3731, 0.6888, 0.586], ["Al", "4e", 0.4328, 0.0601, 0.3401], ["Te", "4e", 0.148, 0.1659, 0.1939], ["Te", "4e", 0.3569, 0.6076, 0.888], ["Te", "4e", 0.3863, 0.5579, 0.2632]]}}, "notes_on_the_results": {"notes": ["Through its 4 Te, Al shares an edge with 1 Al. That count leaves out Cs.", "No moments survive from a start with parallel spins.", "The band gap is indirect, from the zone-boundary point k = (0, 0, 0.5) to Γ. The least direct gap lies at a point near k = (0.09, 0, −0.13). Here k is in the reciprocal axes of the conventional cell.", "Its band edges weren't searched for again with spin–orbit coupling, so its gap with that may be too wide."], "on_the_method": {"known_error": "On compounds with a large volume per atom in our tests, it missed measured formation enthalpies by 0.06 eV per atom and volumes by 1.7% on average. Its competing phases and elements may have used any of our builds. Put on one zero, their energies agreed within 0.13 meV per atom in nine of ten, but about one magnetic run in fifty ended in another state."}}, "run_times": {"relaxation_and_ground_state": ["r²SCAN+rVV10 single point (28 atoms, 8 k-points, spin-polarised): 21 s on 16 vCPUs (AMD EPYC).", "r²SCAN+rVV10 single point (28 atoms, 6 k-points): 22 s on 4 vCPUs (AMD EPYC).", "r²SCAN+rVV10 relaxation, 2 runs (28 atoms): 26 s (32 k-points, 2 steps) and 28 s (8 k-points, 6 steps) on 16 vCPUs (AMD EPYC).", "r²SCAN+rVV10 single point with band energies, 3 runs (28 atoms, 8 k-points): from 15 s (bands at 10 k-points) to 41 s (bands at 33 k-points) on 16 vCPUs (AMD EPYC), summing to 86 s.", "r²SCAN+rVV10+SOC single point with band energies (28 atoms, 6 k-points, bands at 13 k-points): 50 s on 16 vCPUs (AMD EPYC).", "Together these used 58 vCPU-minutes."]}}